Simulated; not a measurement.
{"material": "amorphous SiO₂/largely crystalline HfO₂ with an oxide layer of 50% Ca and 50% La", "family": "dipole layers between amorphous silica and largely crystalline hafnia", "design": {"dopant": "Ca", "codopant": "La", "share": 50}, "added_cations_1e14_per_cm2": {"Ca": 3.63, "La": 3.63}, "method": "Learned potentials made this structure. NEP89 quenched the two films, and PET-MAD relaxed them, and then, with every mass set to 25 u, melted the middle of the stack at 5000 K, held it at 3200 K for 4.5 ps, cooled it to 1400 K in 9 ps and then to 100 K, and relaxed it. r²SCAN at 500 eV (PAW, Γ point, dipole correction) then relaxed it for up to 12 steps, towards 0.12 eV/Å. Atoms tagged 0 stayed where the potentials put them, and those tagged 2 moved as one body. The undoped stacks' and crystalline oxides' values were calculated beforehand in the DFT code, with the same PAW files. A threshold shift is the vacuum step of a blank, which is the same stack with a layer of HfO₂, less this stack's.", "check_against_measurements": "This method missed its check: for six elements, differences between mean shifts were 0.32 V off, where 0.25 was allowed and predicting no change gives 0.44. That supports a large change's direction, and not its size. The other quantities are unchecked. No measured shift was compared for Ca.", "limits": "There is no silicon channel, gate metal or fixed charge, and the layer was put at the interface by hand. The potentials have no explicit long-range electrostatics. PET-MAD's energies favour large dipoles more than r²SCAN's do, so it probably exaggerates differences between layers. The slab's free faces can set its gap. The melt's height is fixed by an assumed volume for each oxide, which the added thickness mostly repeats.", "note": "This is one small glass. Its step scatters from glass to glass by 0.6 to 1.2 V, depending on the layer, so only the mean of many is a prediction. A state's shares are as the DFT code divides it among the atoms, and another division would give other shares.", "zero_of_the_shifts": "The blank only adds HfO₂ to HfO₂, which should shift nothing, yet its vacuum step lies 0.26 ± 0.05 V from that of the stack with no layer, for an unknown cause. So the zero of these shifts is unsure by about that much, and those from the blank were mostly more negative than the measured ones.", "threshold_shift_of_all_cells_V": {"mean": -0.722, "standard_error": 0.076, "cells": 127, "mean_from_the_stack_with_no_layer": -0.454}, "r2SCAN": {"vacuum_step_hafnia_less_silica_eV": -1.9, "slab_gap_eV": 3.169, "highest_filled_state_shares": {"O": 0.92, "Si": 0.01, "Hf": 0.02, "Ca": 0.0, "La": 0.05}, "lowest_empty_state_shares": {"O": 0.45, "Si": 0.0, "Hf": 0.54, "Ca": 0.0, "La": 0.0}, "threshold_shift_V": 0.755, "largest_force_left_eV_per_angstrom": 0.107, "dopants": {"Ca": {"effective_coordination_number": 4.98, "oxygen_bond_angstrom": 2.323, "share_of_its_oxygens_on_Si": 0.65, "share_of_its_oxygens_on_Hf": 0.45}, "La": {"effective_coordination_number": 6.01, "oxygen_bond_angstrom": 2.453, "share_of_its_oxygens_on_Si": 0.58, "share_of_its_oxygens_on_Hf": 0.47}}, "Si_O_Si_bridges": 40, "oxygens_on_one_Si": 16, "O_O_bonds": 0}, "structure_from_the_learned_potentials": {"cell_angstrom": [10.5, 10.5, 29.0], "elements": "O O O O O O O O O Si O O Si Si O Si Si Si O O O O O O O Si O O O O O Si O O O O O O O O O O Si Si Si O Si O O O Si O O O Si Si O O Si Si Si O Si O Si Si O O Si O Si Si O Hf O O Hf Hf Hf O O Hf Hf O O O O Hf O O O O Hf Hf Hf Hf Hf O O O O Hf Hf O O O Hf O Hf O O O Hf Hf O O Hf O O Hf O Hf O O O Hf Hf O O O O O O Hf O O O O O O O O O O O Ca La O O O Ca O Ca O La O O Ca La La O O", "tags": "011011101101010001010010001001110010000111001101111111010001000001001111211122121221111211221111112221122222122211212222221212211111221222121111111111111111111111", "positions_angstrom": [[2.528, 2.356, 7.801], [2.221, 9.885, 9.952], [9.425, 10.434, 10.647], [9.384, 2.866, 5.528], [1.815, 4.496, 14.231], [3.479, 4.743, 16.09], [6.86, 0.856, 12.906], [5.701, 1.542, 8.186], [4.03, 1.54, 10.134], [1.938, 8.246, 9.891], [9.777, 0.232, 5.798], [9.193, 7.094, 12.135], [1.121, 2.605, 8.575], [7.304, 2.142, 12.046], [4.651, 5.591, 5.258], [5.046, 5.304, 8.413], [5.757, 1.38, 6.573], [9.512, 9.084, 9.725], [10.267, 6.33, 7.614], [6.865, 3.538, 12.8], [6.161, 8.542, 7.916], [0.676, 4.146, 8.418], [0.596, 0.969, 12.485], [8.3, 8.687, 6.246], [2.06, 7.514, 8.399], [2.782, 2.344, 6.182], [3.861, 2.691, 14.296], [6.246, 7.569, 5.473], [6.214, 5.723, 7.381], [8.393, 7.888, 9.83], [0.326, 8.269, 10.2], [8.6, 6.516, 10.776], [2.756, 3.814, 5.494], [6.211, 10.37, 6.099], [6.587, 2.12, 10.583], [10.495, 1.789, 7.734], [9.468, 9.701, 8.252], [2.093, 6.323, 6.089], [4.251, 1.66, 5.96], [4.557, 9.496, 9.445], [0.721, 2.068, 10.106], [6.111, 8.166, 10.942], [6.706, 8.83, 6.419], [8.045, 3.649, 6.115], [3.696, 10.441, 10.452], [1.476, 9.637, 14.197], [3.29, 5.213, 6.077], [2.582, 7.446, 11.123], [10.253, 1.176, 14.973], [4.903, 6.657, 9.339], [10.197, 1.296, 11.161], [5.248, 3.964, 9.348], [3.35, 9.992, 15.946], [7.38, 5.544, 11.307], [1.117, 7.121, 7.128], [2.096, 9.046, 15.625], [1.428, 1.684, 5.534], [7.371, 4.934, 5.286], [9.78, 4.975, 8.38], [3.442, 4.202, 14.473], [6.162, 5.963, 5.775], [6.855, 2.518, 6.138], [9.676, 9.382, 6.682], [8.59, 4.231, 7.555], [10.389, 1.69, 6.102], [5.569, 8.242, 9.419], [3.717, 4.89, 7.607], [0.492, 8.458, 6.436], [0.14, 0.119, 13.872], [9.399, 5.424, 9.867], [5.359, 2.316, 9.564], [7.411, 5.091, 12.924], [3.561, 9.161, 23.742], [3.54, 4.331, 18.222], [3.42, 8.1, 19.542], [1.784, 3.271, 18.016], [1.812, 2.76, 23.311], [1.813, 8.009, 23.309], [0.064, 4.375, 18.302], [7.064, 6.72, 23.678], [8.522, 8.722, 18.676], [3.561, 5.345, 22.211], [5.312, 8.008, 23.31], [0.097, 6.824, 14.871], [0.32, 8.173, 19.552], [5.339, 3.269, 18.044], [7.094, 5.898, 19.813], [0.066, 0.096, 22.211], [10.479, 0.384, 20.136], [3.524, 5.563, 20.007], [0.06, 3.911, 23.735], [5.311, 9.476, 21.922], [1.848, 1.782, 19.616], [5.216, 1.818, 19.583], [5.154, 7.033, 19.472], [0.001, 9.824, 18.324], [6.94, 4.481, 18.15], [7.069, 2.47, 19.964], [0.063, 6.721, 23.678], [3.564, 1.471, 23.684], [1.813, 4.224, 21.92], [8.859, 6.047, 15.675], [1.559, 5.846, 15.759], [8.815, 9.479, 21.918], [1.814, 1.498, 21.73], [8.816, 6.75, 21.724], [8.812, 2.758, 23.304], [0.063, 9.163, 23.735], [8.94, 1.877, 19.555], [7.06, 3.909, 23.731], [5.309, 1.496, 21.724], [7.064, 1.469, 23.675], [8.988, 7.057, 19.542], [1.86, 6.921, 19.658], [5.312, 6.747, 21.726], [3.531, 2.967, 19.756], [5.311, 2.759, 23.305], [8.812, 4.228, 21.916], [8.818, 1.5, 21.722], [0.062, 5.344, 22.209], [1.815, 6.746, 21.726], [7.063, 0.093, 22.209], [10.455, 4.572, 16.232], [3.562, 3.912, 23.737], [0.094, 5.619, 20.041], [7.061, 5.345, 22.209], [3.562, 0.094, 22.215], [0.107, 2.946, 19.84], [9.005, 0.662, 17.965], [9.565, 9.506, 13.442], [2.725, 7.527, 15.377], [3.588, 0.479, 20.136], [1.815, 9.473, 21.918], [8.814, 8.011, 23.306], [5.681, 0.497, 18.24], [3.562, 6.72, 23.681], [0.063, 1.47, 23.681], [5.31, 4.226, 21.915], [0.938, 8.894, 16.762], [7.063, 9.161, 23.735], [8.716, 3.475, 18.22], [1.684, 0.432, 18.219], [8.718, 4.912, 13.898], [1.78, 5.873, 17.897], [5.667, 8.256, 18.035], [4.634, 6.526, 11.772], [4.482, 0.518, 13.995], [5.871, 9.159, 14.734], [8.964, 2.24, 11.743], [5.098, 5.755, 17.976], [0.648, 7.78, 12.808], [4.218, 5.387, 13.712], [3.754, 9.829, 18.151], [7.844, 7.704, 15.743], [7.183, 9.693, 16.961], [7.096, 5.062, 16.303], [9.159, 6.047, 17.86], [10.36, 3.241, 14.264], [5.378, 6.788, 15.561], [7.418, 8.854, 13.005], [6.577, 6.356, 13.539], [3.941, 10.191, 12.007]]}, "structure_after_r2SCAN": {"cell_angstrom": [10.5, 10.5, 29.0], "elements": "O O O O O O O O O Si O O Si Si O Si Si Si O O O O O O O Si O O O O O Si O O O O O O O O O O Si Si Si O Si O O O Si O O O Si Si O O Si Si Si O Si O Si Si O O Si O Si Si O Hf O O Hf Hf Hf O O Hf Hf O O O O Hf O O O O Hf Hf Hf Hf Hf O O O O Hf Hf O O O Hf O Hf O O O Hf Hf O O Hf O O Hf O Hf O O O Hf Hf O O O O O O Hf O O O O O O O O O O O Ca La O O O Ca O Ca O La O O Ca La La O O", "tags": "011011101101010001010010001001110010000111001101111111010001000001001111211122121221111211221111112221122222122211212222221212211111221222121111111111111111111111", "positions_angstrom": [[2.528, 2.356, 7.801], [2.172, 9.941, 9.863], [9.389, 10.466, 10.631], [9.384, 2.866, 5.528], [1.817, 4.527, 14.023], [3.486, 4.818, 15.874], [6.874, 0.923, 12.91], [5.701, 1.542, 8.186], [3.989, 1.576, 10.088], [1.92, 8.3, 9.846], [9.777, 0.232, 5.798], [9.162, 7.136, 12.082], [1.121, 2.605, 8.575], [7.286, 2.184, 12.003], [4.651, 5.591, 5.258], [5.046, 5.304, 8.413], [5.757, 1.38, 6.573], [9.488, 9.108, 9.72], [10.267, 6.33, 7.614], [6.818, 3.589, 12.708], [6.161, 8.542, 7.916], [0.676, 4.146, 8.418], [0.572, 1.064, 12.436], [8.3, 8.687, 6.246], [2.06, 7.514, 8.399], [2.782, 2.344, 6.182], [3.895, 2.768, 14.088], [6.246, 7.569, 5.473], [6.214, 5.723, 7.381], [8.381, 7.906, 9.789], [0.313, 8.308, 10.186], [8.592, 6.541, 10.722], [2.756, 3.814, 5.494], [6.211, 10.37, 6.099], [6.562, 2.083, 10.556], [10.495, 1.789, 7.734], [9.468, 9.701, 8.252], [2.093, 6.323, 6.089], [4.251, 1.66, 5.96], [4.501, 9.512, 9.369], [0.71, 2.089, 10.093], [6.093, 8.23, 10.892], [6.706, 8.83, 6.419], [8.045, 3.649, 6.115], [3.651, 10.474, 10.37], [1.493, 9.686, 14.023], [3.29, 5.213, 6.077], [2.569, 7.525, 11.083], [10.327, 1.212, 14.932], [4.883, 6.675, 9.31], [10.161, 1.34, 11.119], [5.252, 3.97, 9.344], [3.355, 10.072, 15.745], [7.346, 5.582, 11.194], [1.117, 7.121, 7.128], [2.123, 9.103, 15.434], [1.428, 1.684, 5.534], [7.371, 4.934, 5.286], [9.78, 4.975, 8.38], [3.446, 4.264, 14.267], [6.162, 5.963, 5.775], [6.855, 2.518, 6.138], [9.676, 9.382, 6.682], [8.59, 4.231, 7.555], [10.389, 1.69, 6.102], [5.529, 8.27, 9.385], [3.717, 4.89, 7.607], [0.492, 8.458, 6.436], [0.156, 0.174, 13.794], [9.427, 5.436, 9.869], [5.339, 2.326, 9.544], [7.388, 5.126, 12.803], [3.582, 9.407, 23.463], [3.548, 4.514, 17.983], [3.434, 8.29, 19.264], [1.791, 3.45, 17.764], [1.833, 3.006, 23.033], [1.834, 8.255, 23.03], [0.073, 4.557, 18.067], [7.085, 6.966, 23.399], [8.553, 8.911, 18.398], [3.582, 5.591, 21.932], [5.334, 8.254, 23.031], [0.135, 6.92, 14.652], [0.331, 8.379, 19.301], [5.365, 3.479, 17.804], [7.109, 6.103, 19.573], [0.087, 0.341, 21.932], [10.507, 0.593, 19.855], [3.533, 5.773, 19.754], [0.081, 4.157, 23.456], [5.332, 9.721, 21.643], [1.858, 1.979, 19.328], [5.228, 2.004, 19.285], [5.168, 7.227, 19.218], [0.028, 10.017, 18.05], [6.955, 4.688, 17.907], [7.086, 2.584, 19.708], [0.084, 6.967, 23.399], [3.585, 1.717, 23.405], [1.834, 4.47, 21.641], [8.878, 6.192, 15.421], [1.575, 5.912, 15.515], [8.836, 9.725, 21.639], [1.836, 1.744, 21.451], [8.837, 6.996, 21.445], [8.833, 3.004, 23.026], [0.084, 9.408, 23.457], [8.955, 2.059, 19.271], [7.081, 4.155, 23.452], [5.33, 1.742, 21.445], [7.085, 1.715, 23.396], [9.014, 7.263, 19.269], [1.871, 7.129, 19.374], [5.333, 6.993, 21.447], [3.545, 3.164, 19.501], [5.332, 3.005, 23.026], [8.833, 4.474, 21.638], [8.839, 1.745, 21.443], [0.083, 5.59, 21.931], [1.836, 6.992, 21.448], [7.084, 0.339, 21.93], [10.453, 4.697, 16.009], [3.584, 4.158, 23.458], [0.112, 5.832, 19.779], [7.083, 5.59, 21.931], [3.584, 0.34, 21.936], [0.117, 3.144, 19.585], [9.019, 0.846, 17.692], [9.569, 9.589, 13.356], [2.75, 7.596, 15.172], [3.611, 0.685, 19.86], [1.836, 9.719, 21.639], [8.835, 8.257, 23.027], [5.672, 0.715, 17.907], [3.583, 6.965, 23.403], [0.084, 1.716, 23.402], [5.331, 4.472, 21.636], [0.985, 8.967, 16.585], [7.084, 9.406, 23.456], [8.71, 3.665, 17.985], [1.705, 0.619, 17.942], [8.727, 4.938, 13.727], [1.792, 6.031, 17.644], [5.714, 8.451, 17.812], [4.599, 6.598, 11.679], [4.477, 0.578, 13.859], [5.838, 9.214, 14.602], [8.934, 2.297, 11.686], [5.095, 5.952, 17.724], [0.659, 7.869, 12.641], [4.198, 5.467, 13.527], [3.783, 10.006, 17.907], [7.927, 7.882, 15.447], [7.208, 9.864, 16.686], [7.107, 5.242, 16.079], [9.162, 6.227, 17.602], [10.366, 3.264, 14.109], [5.345, 6.928, 15.369], [7.443, 8.892, 12.902], [6.584, 6.401, 13.423], [3.893, 10.194, 11.913]]}, "run_times": ["melt and quench of 2 cells with the learned potential PET-MAD, 64 runs (162 atoms): 2,109 to 5,651 s each on 4 vCPUs (AMD EPYC, Intel Xeon).", "r²SCAN relaxation, 128 runs (162 atoms): 99 to 1,797 s each on 16 vCPUs (AMD EPYC, Intel Xeon).", "HSE06 single point, 4 runs (162 atoms): 420 to 709 s each on 16 vCPUs (AMD EPYC)."]}